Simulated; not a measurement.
{"material": "amorphous Si₆₁Al₃₀Zr₉ oxynitride with 51% N", "family": "silicate glasses and oxynitrides", "design": {"base": "Si", "second": "Al", "second_percent": 30, "third": "Zr", "third_percent": 9, "fourth": null, "fourth_percent": 0, "nitrogen": 51}, "nominal_atomic_percent": {"Al": 12.13, "N": 30.39, "O": 29.19, "Si": 24.66, "Zr": 3.64}, "method": "One cell of this glass, which learned potentials quenched from the melt and DFT then relaxed. One cell's values scatter about the glass's. Springs kept the hot anions from pairing. So fast a quench leaves more disorder than a real glass has, and the composition may really crystallise or unmix. VASP then calculated the cells in r²SCAN+rVV10 at one k-point, without spin. A cell counts as relaxed if no force is over 0.15 eV/Å. A learned potential proposes how the ions follow a strain or a field, and directions in which it slides are pinned. That can leave one cell's modulus a fifth too high. The moduli are Voigt's averages, an upper bound. Neighbours are counted within 1.32 times the cation's usual distance to its three nearest anions, and their means are over the cations. The mean bond length averages each kind of bond's median. The formation energy is from the elements' crystals and molecules, whose runs had their own cutoff and k-meshes, with no correction. The electrons' responses are plain r²SCAN's. The spectrum is of independent electrons on a finer mesh, with the empty bands raised by HSE06's shift. Tauc's line is fitted where α is 30,000 to 200,000 per cm, and no gap is given where it ends well below the cells' lowest transitions. The index is at 633 nm, from ε∞ in a finite field, with that spectrum's dispersion.", "check_against_measurements": {"summary": "Against measurements on dense films and bulk glasses of oxides and oxynitrides, this method's mean error, and its root-mean-square error in a change, were: density 1% low and 5% (45 cases); Young's modulus 18% low and 21% (29 cases); index 1% high and 3% (34 cases); dielectric constant κ 3% low and 37% (76 cases); Tauc gap 13% low and 23% (31 cases, and 1 with no value). Over amorphous materials of all sorts, they were 1% high and 2% for 50 bond lengths, and 1% high and 13% for 53 coordination numbers. No formation energy or thermal conductivity was compared.", "properties": {"density": {"bar": "met", "least_change_taken_as_resolved": "12%"}, "Young's modulus": {"bar": "missed, with an error in a change of 21% (23% among films), against a bar of 11% and 64% for predicting no change", "least_change_taken_as_resolved": "26%"}, "refractive index": {"bar": "missed, with an error in a change of 4.1% among films, against a bar of 3.5% and 19% for predicting no change", "least_change_taken_as_resolved": "7%"}, "dielectric constant κ": {"bar": "missed, with an error in a change of 37% (45% among films), against a bar of 15% and 90% for predicting no change", "least_change_taken_as_resolved": "57%"}, "Tauc gap": {"bar": "missed, with an error in a change of 23%, against a bar of 9% and 39% for predicting no change", "least_change_taken_as_resolved": "26%"}, "mean bond length": {"bar": "missed, with an error in a change of 2.7% among films, against a bar of 2% and 22% for predicting no change", "least_change_taken_as_resolved": "4%"}, "mean coordination number": {"bar": "missed, with an error in a change of 13% (15% among films), against a bar of 10% and 69% for predicting no change", "least_change_taken_as_resolved": "17%"}}}, "atoms_in_the_cell": {"Al": 12, "N": 30, "O": 29, "Si": 24, "Zr": 4}, "density_g_per_cm3": 3.182, "youngs_modulus_gpa": 146.437, "mean_coordination": 4.225, "mean_bond_length_angstrom": 1.797, "formation_energy_ev_per_atom": -2.059, "static_dielectric_constant": 9.259, "refractive_index": 1.884, "tauc_gap_ev": 4.013, "bulk_modulus_gpa": 116.828, "shear_modulus_gpa": 56.71, "electronic_dielectric_constant": 3.456, "hse06_gap_between_levels_at_gamma_ev": 3.677, "failures": [], "structure_from_the_learned_potential": {"cubic_cell_side_angstrom": 10.556, "positions_angstrom": {"Al": [[9.992, 1.579, 8.164], [3.259, 1.958, 10.446], [8.26, 4.572, 0.043], [0.964, 2.646, 5.708], [7.73, 9.834, 2.157], [9.258, 7.923, 4.476], [9.489, 0.262, 10.496], [5.175, 9.456, 3.862], [7.353, 7.412, 9.167], [2.407, 1.609, 7.545], [7.618, 10.432, 7.92], [1.503, 7.378, 8.068]], "N": [[7.037, 2.72, 4.922], [5.817, 6.474, 6.795], [6.528, 0.936, 8.868], [7.878, 0.753, 6.207], [6.415, 5.429, 4.146], [1.257, 5.958, 9.15], [6.038, 3.82, 2.428], [7.598, 8.094, 0.36], [3.663, 1.215, 8.811], [7.938, 0.429, 0.767], [5.151, 0.763, 4.169], [9.853, 2.022, 5.081], [10.083, 4.475, 0.107], [10.284, 7.242, 0.758], [2.033, 3.453, 10.115], [9.045, 8.364, 2.641], [0.17, 10.176, 1.178], [7.908, 5.671, 1.581], [7.945, 5.534, 8.903], [4.375, 3.482, 4.805], [7.234, 8.686, 7.866], [7.938, 0.191, 3.757], [7.75, 7.534, 5.361], [3.593, 2.799, 1.492], [0.798, 0.804, 7.147], [9.023, 3.035, 7.531], [0.964, 2.519, 1.693], [1.507, 4.354, 5.161], [5.198, 6.673, 1.839], [5.208, 8.759, 5.601]], "O": [[4.976, 1.307, 6.593], [2.522, 0.458, 0.562], [1.743, 5.461, 1.212], [1.828, 0.348, 3.213], [1.197, 8.339, 2.971], [2.652, 1.738, 5.689], [2.717, 7.993, 0.697], [0.454, 8.691, 7.622], [3.525, 5.134, 8.159], [10.433, 6.661, 4.7], [1.627, 3.264, 7.623], [1.833, 6.682, 6.479], [3.561, 6.201, 4.624], [3.098, 8.245, 8.218], [5.068, 9.225, 0.172], [5.236, 4.368, 0.006], [9.179, 0.096, 8.728], [10.408, 1.776, 9.899], [5.688, 6.978, 9.788], [10.22, 5.416, 7.023], [2.907, 4.725, 2.906], [9.999, 9.633, 5.293], [5.518, 1.75, 0.544], [3.557, 8.8, 3.396], [7.923, 4.842, 6.222], [7.695, 2.956, 10.417], [6.167, 9.024, 2.445], [1.952, 9.404, 5.432], [5.538, 3.281, 8.069]], "Si": [[0.664, 5.749, 5.763], [2.295, 3.825, 1.575], [9.114, 0.469, 4.941], [2.112, 9.428, 3.807], [8.398, 2.53, 6.006], [8.824, 4.763, 7.609], [0.702, 9.788, 6.495], [5.965, 3.781, 4.127], [6.77, 1.027, 4.695], [0.526, 5.862, 0.114], [3.079, 4.609, 4.532], [2.119, 4.508, 8.71], [6.426, 5.514, 2.412], [5.159, 3.225, 1.165], [1.337, 0.801, 1.703], [0.418, 3.072, 0.146], [8.623, 7.188, 1.352], [0.034, 8.601, 1.808], [5.228, 1.696, 8.158], [4.246, 1.811, 5.225], [7.0, 1.482, 10.427], [7.02, 6.018, 5.563], [6.577, 8.151, 6.446], [5.903, 7.916, 0.75]], "Zr": [[3.223, 6.848, 2.297], [3.949, 7.322, 6.352], [5.494, 5.115, 8.749], [3.353, 9.351, 9.985]]}}, "structure_relaxed_by_dft": {"cubic_cell_side_angstrom": 10.545, "positions_angstrom": {"Al": [[9.995, 1.573, 8.162], [3.293, 1.949, 10.448], [8.249, 4.565, 0.042], [0.978, 2.666, 5.705], [7.719, 9.831, 2.163], [9.25, 7.922, 4.47], [9.478, 0.269, 10.492], [5.171, 9.444, 3.86], [7.354, 7.394, 9.15], [2.409, 1.582, 7.531], [7.615, 10.421, 7.915], [1.5, 7.358, 8.053]], "N": [[7.027, 2.72, 4.929], [5.813, 6.472, 6.785], [6.524, 0.934, 8.858], [7.869, 0.749, 6.197], [6.412, 5.43, 4.139], [1.264, 5.941, 9.135], [6.032, 3.822, 2.423], [7.585, 8.078, 0.352], [3.666, 1.216, 8.801], [7.923, 0.436, 0.773], [5.15, 0.768, 4.151], [9.863, 2.013, 5.116], [10.075, 4.47, 0.104], [10.28, 7.237, 0.755], [2.033, 3.436, 10.089], [9.034, 8.363, 2.636], [0.171, 10.169, 1.18], [7.903, 5.664, 1.577], [7.939, 5.535, 8.9], [4.373, 3.482, 4.805], [7.214, 8.682, 7.869], [7.942, 0.191, 3.756], [7.753, 7.533, 5.366], [3.584, 2.807, 1.506], [0.81, 0.764, 7.164], [9.007, 3.03, 7.541], [0.96, 2.519, 1.7], [1.51, 4.363, 5.152], [5.19, 6.67, 1.825], [5.202, 8.767, 5.601]], "O": [[4.969, 1.297, 6.582], [2.526, 0.459, 0.57], [1.756, 5.457, 1.2], [1.832, 0.349, 3.216], [1.193, 8.332, 2.979], [2.642, 1.733, 5.671], [2.7, 7.995, 0.7], [0.416, 8.635, 7.594], [3.508, 5.1, 8.112], [10.423, 6.661, 4.683], [1.601, 3.232, 7.597], [1.835, 6.677, 6.462], [3.571, 6.213, 4.617], [3.082, 8.242, 8.207], [5.071, 9.222, 0.17], [5.205, 4.37, 10.54], [9.17, 0.093, 8.728], [10.388, 1.776, 9.901], [5.671, 6.972, 9.754], [10.209, 5.407, 7.008], [2.899, 4.731, 2.914], [10.001, 9.619, 5.273], [5.477, 1.752, 0.52], [3.558, 8.792, 3.393], [7.906, 4.832, 6.224], [7.656, 2.962, 10.424], [6.17, 9.009, 2.457], [1.959, 9.377, 5.435], [5.542, 3.276, 8.047]], "Si": [[0.663, 5.748, 5.747], [2.284, 3.823, 1.591], [9.11, 0.47, 4.943], [2.118, 9.416, 3.808], [8.388, 2.539, 6.011], [8.815, 4.757, 7.61], [0.7, 9.755, 6.495], [5.965, 3.78, 4.125], [6.764, 1.026, 4.69], [0.531, 5.856, 0.108], [3.084, 4.617, 4.541], [2.104, 4.486, 8.688], [6.417, 5.518, 2.403], [5.143, 3.233, 1.164], [1.337, 0.804, 1.704], [0.427, 3.07, 0.147], [8.612, 7.184, 1.348], [0.037, 8.592, 1.806], [5.225, 1.69, 8.146], [4.242, 1.806, 5.214], [6.977, 1.479, 10.417], [7.017, 6.02, 5.558], [6.57, 8.15, 6.443], [5.892, 7.897, 0.73]], "Zr": [[3.212, 6.831, 2.297], [3.943, 7.333, 6.342], [5.47, 5.114, 8.717], [3.349, 9.346, 9.972]]}}, "run_times": ["melt and quench on the learned potential PET-MAD-S 1.6 (with VASP's single points, to correct its pressure), 6 runs (99 atoms): 3,667 to 6,708 s each on 4 vCPUs (AMD EPYC, Intel Xeon).", "r²SCAN+rVV10 relaxation in VASP, 6 runs (99 atoms): 121 to 372 s each on 16 vCPUs (AMD EPYC, Intel Xeon).", "r²SCAN response to a field in VASP, 4 runs (99 atoms): 757 to 1,516 s each on 16 vCPUs (AMD EPYC, Intel Xeon).", "r²SCAN+rVV10 force constants in VASP, 4 runs (99 atoms): 246 to 563 s each on 16 vCPUs (AMD EPYC).", "r²SCAN+rVV10 elastic constants in VASP, 6 runs (99 atoms): 416 to 1,163 s each on 16 vCPUs (AMD EPYC, Intel Xeon).", "HSE06 levels in VASP, 4 runs (99 atoms): 97 to 209 s each on 16 vCPUs (AMD EPYC, Intel Xeon).", "r²SCAN optical spectrum in VASP, 4 runs (99 atoms): 488 to 549 s each on 16 vCPUs (AMD EPYC)."]}